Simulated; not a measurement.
{"formula": "CsLa(NH2)4", "space_group": "Cc", "property": "relaxed structure and formation energy", "method": {"name": "r²SCAN", "program": "dft", "known_error": "On compounds other than oxides and halides in our tests, it missed measured formation enthalpies by 0.06 eV per atom and volumes by 1.6% on average. Its competing phases and elements may have used any of our builds. Put on one zero, their energies agreed within 0.13 meV per atom in nine of ten, but about one magnetic run in fifty ended in another state."}, "notes": ["The hull is built from a list of measured and predicted phases of these elements, in the same method. Most of those were relaxed by a learned potential and then loosely by DFT, which in a few left the potential's cell as it was.", "The formation energy leaves out zero-point energy, which matters with so much hydrogen, and in our tests those of compounds rich in N–H bonds lay 0.06 to 0.19 eV per atom below their measured enthalpies.", "A label such as N1 counts that element's sites, in the structure's order.", "Our list of phases has no other structure of this formula, so none was compared.", "The gap in r²SCAN is typically 20 to 30% too narrow, by our tests."], "values": {"formation_energy_eV_per_atom": -0.581, "energy_above_hull_meV_per_atom": 0, "cohesive_energy_eV_per_atom": 3.61, "band_gap_eV": 3.1, "gap_is_direct": false, "least_direct_gap_eV": 3.23, "density_g_per_cm3": 2.95, "volume_Å3_per_atom": 13.5, "magnetic_order": "none", "dimensions_of_bonding": 3, "is_polar": true, "nearest_neighbours_Å": {"N–H": 1.02, "La–N": 2.49, "Cs–N": 3.29}, "neighbours": {"Cs": "8 N at 3.29 to 3.92 Å", "La": "6 N at 2.49 to 2.67 Å [LaN₆ octahedron, angles 77 to 101°]", "N1 and N3": "2 H at 1.02 Å (105° apart), 2 La at 2.54 to 2.67 Å (La–N–La 100°) and 1 Cs at 3.35 to 3.48 Å", "N2 and N4": "2 H at 1.02 Å (103° apart), 1 La at 2.49 to 2.51 Å and 3 Cs (2 at 3.29 to 3.37 and 1 at 3.82 to 3.92 Å)", "H1 and H3": "1 N at 1.02 Å, facing 1 N at 2.88 to 2.99 Å (N–H···N 156 to 160°, beyond van der Waals contact)", "H2, H6 and H7": "1 N at 1.02 Å", "H4 and H5": "1 N at 1.02 Å, facing 1 N at 2.58 to 2.66 Å (N–H···N 169 to 175°)", "H8": "1 N at 1.02 Å, facing 1 N at 3.02 Å (N–H···N 138°, beyond van der Waals contact)"}, "shortest_distances_of_other_pairs_Å": {"La–La": 4.0}, "lowest_mixture_of_other_formulas": [{"formula": "Cs(NH3)NH2", "space_group": "Pnma", "share_of_atoms": 0.571, "formation_energy_eV_per_atom": -0.39, "structure_is_from": "the Materials Project"}, {"formula": "NH3", "space_group": "P2_13", "share_of_atoms": 0.286, "formation_energy_eV_per_atom": -0.34, "structure_is_from": "the Materials Project"}, {"formula": "LaN", "space_group": "I4mm", "share_of_atoms": 0.143, "formation_energy_eV_per_atom": -1.531, "structure_is_from": "our own calculations"}], "energy_above_that_mixture_meV_per_atom": -42}, "structure": {"cell": {"a": 7.368, "b": 18.377, "c": 6.04, "beta": 112.4}, "sites": [["Cs", "4a", 0, 0.1889, 0], ["La", "4a", -0.014, 0.4288, 0.9968], ["N", "4a", 0.1839, 0.4572, 0.4355], ["N", "4a", 0.2231, 0.3414, 0.9326], ["N", "4a", 0.2814, 0.041, 0.0626], ["N", "4a", 0.278, 0.1649, 0.5843], ["H", "4a", 0.1372, 0.1798, 0.5526], ["H", "4a", 0.1489, 0.0159, 1.0199], ["H", "4a", 0.2124, 0.303, 0.8065], ["H", "4a", 0.1856, 0.4247, 0.5737], ["H", "4a", 0.2694, 0.0698, 0.9128], ["H", "4a", 0.3236, 0.4766, 0.4867], ["H", "4a", 0.353, 0.1801, 0.7587], ["H", "4a", 0.3484, 0.369, 0.9502]], "relaxed_in": "r²SCAN", "before_relaxation": {"source": "a guess, made by putting other elements into another crystal's structure, and relaxing or resizing it with learned potentials", "space_group": "Cc", "cell": {"a": 7.573, "b": 18.478, "c": 6.069, "beta": 115.95}, "sites": [["Cs", "4a", 0, 0.19, 0], ["La", "4a", 0.0006, 0.43, 0.998], ["N", "4a", 0.207, 0.4598, 0.4478], ["N", "4a", 0.2111, 0.3393, 0.9067], ["N", "4a", 0.2932, 0.0399, 0.0477], ["N", "4a", 0.2961, 0.1617, 0.5967], ["H", "4a", 0.153, 0.1527, 0.5583], ["H", "4a", 0.1555, 0.0189, 0.989], ["H", "4a", 0.1696, 0.306, 0.7585], ["H", "4a", 0.2113, 0.4272, 0.5862], ["H", "4a", 0.288, 0.0725, 0.9095], ["H", "4a", 0.3454, 0.4801, 0.5066], ["H", "4a", 0.3494, 0.1905, 0.7562], ["H", "4a", 0.3529, 0.3522, 0.947]]}}, "notes_on_the_results": {"notes": ["DFT reaches this structure both by itself and after a learned potential has taken the relaxation's first steps. No distortion of lower symmetry was looked for, except any that an order of spins or orbitals brings, so the crystal may be unstable against one.", "Through its 6 N, La shares edges with 2 La. That count leaves out Cs.", "The formation energy is relative to bcc Cs, double hcp La, N₂ molecules and H₂ molecules.", "The LaN in the mixture lies 12 meV per atom below a measured form, which is in space group Fm-3m (COD 1537959).", "No moments survive from a start with parallel spins.", "The band gap is indirect, from the zone-boundary point k = (0, 1, 0) to Γ. The least direct gap lies at Γ. Here k is in the reciprocal axes of the conventional cell."]}, "run_times": {"relaxation_and_ground_state": ["The learned potential PET-MAD, first guess at the structure, which DFT may not use (28 atoms): 21 s on 4 vCPUs (AMD EPYC).", "r²SCAN single point (28 atoms, 24 k-points, spin-polarised): 26 s on 4 vCPUs (AMD EPYC).", "r²SCAN single point, 2 runs (28 atoms): 9 s (24 k-points, spin-polarised) and 14 s (96 k-points) on 16 vCPUs (AMD EPYC).", "r²SCAN relaxation, 2 runs (28 atoms, 7 steps): 11 s (20 k-points) and 13 s (24 k-points) on 16 vCPUs (AMD EPYC).", "r²SCAN single point with band energies, 2 runs (28 atoms, 24 k-points): 11 s (bands at 20 k-points) and 18 s (bands at 82 k-points) on 16 vCPUs (AMD EPYC).", "Together these used 23 vCPU-minutes."]}}